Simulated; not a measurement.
{"formula": "BaSrZnTe3", "space_group": "Pnma", "property": "band gap", "method": {"name": "HSE06, without phonons or spin–orbit coupling, but for the values that name the coupling", "program": "dft", "known_error": "In our tests on 150 semiconductors to which it gave 1 to 4 eV, HSE06 missed the measured gap by 0.3 eV on average, and was up to about 1 eV too narrow in ionic ones."}, "notes": ["The change that spin–orbit coupling makes to the gap is from HSE06 made self-consistent with it.", "HSE06's band edges weren't searched for again with the coupling, so its gap with that may really be narrower.", "In our tests on 16 gaps under 4 eV, HSE06 with the coupling was 0.2 eV narrower than measured on average, and it can be 1 eV narrower in an ionic crystal."], "caution": "The crystal's structure or ground state is in some doubt; see the notes after the results.", "values": {"band_gap_eV": 2.05, "gap_type": "direct", "valence_top_at": "Γ", "conduction_bottom_at": "Γ", "least_direct_gap_eV": 2.05, "band_gap_with_spin_orbit_eV": 1.78, "least_direct_gap_with_spin_orbit_eV": 1.78}, "structure": {"cell": {"a": 9.917, "b": 4.608, "c": 17.998}, "sites": [["Ba", "4c", 0.0797, 0.25, 0.206], ["Sr", "4c", 0.2763, 0.25, 0.9581], ["Zn", "4c", 0.1418, 0.25, 0.6347], ["Te", "4c", 0.1866, 0.25, 0.78], ["Te", "4c", 0.3683, 0.25, 0.559], ["Te", "4c", 0.4969, 0.25, 0.1017]], "relaxed_in": "r²SCAN+rVV10", "starting_structure": "a calculated one from the Open Quantum Materials Database"}, "ground_state": {"method": "r²SCAN+rVV10", "program": "dft", "energy_above_hull_meV_per_atom": 39, "band_gap_eV": 1.69, "band_gap_with_spin_orbit_eV": 1.44, "magnetic_order": "none"}, "notes_on_the_results": {"notes": ["The remaining notes are on the crystal's structure and ground state.", "The ground state's band edges weren't searched for again with spin–orbit coupling, so its gap with that may be too wide."]}, "run_times": {"this_property": ["HSE06 single point with band energies (24 atoms, 10 k-points, bands at 2 k-points): 34 s on 32 vCPUs (AMD EPYC).", "HSE06 single point (24 atoms, 6 k-points): 27 s on 32 vCPUs (Intel Xeon).", "HSE06+SOC single point (24 atoms, 6 k-points): 2.5 min on 32 vCPUs (Intel Xeon).", "Together these used 1.8 vCPU-hours."]}}